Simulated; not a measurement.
{"formula": "Cr3MoSe8", "space_group": "Pm", "property": "relaxed structure and formation energy", "method": {"name": "r²SCAN+rVV10", "program": "dft", "known_error": "On layered crystals in our tests, it missed measured formation enthalpies by 0.08 eV per atom and volumes by 1.9% on average. Its competing phases and elements may have used any of our builds. Put on one zero, their energies agreed within 0.13 meV per atom in nine of ten, but about one magnetic run in fifty ended in another state."}, "notes": ["The hull is built from a list of measured and predicted phases of these elements, in the same method. Most of those were relaxed by a learned potential and then loosely by DFT, which in a few left the potential's cell as it was.", "In our tests the cohesive energies of 22 transition metals missed by 0.4 eV per atom on average, and a compound carries its elements' errors in proportion.", "A label such as Cr1 counts that element's sites, in the structure's order.", "The formation energy is relative to antiferromagnetic bcc Cr, bcc Mo and trigonal Se.", "r²SCAN+rVV10 can give a metal moments that are too large, or that the real one lacks, and can choose the wrong order."], "caution": "Some of these results are doubtful; see the notes after them.", "values": {"formation_energy_eV_per_atom": -0.581, "energy_above_hull_meV_per_atom": 129, "cohesive_energy_eV_per_atom": 3.82, "band_gap_eV": 0.0, "states_at_fermi_level_per_eV_per_atom": 0.1, "unenhanced_sommerfeld_coefficient_mJ_per_K2_per_mol_of_atoms": 0.25, "density_g_per_cm3": 6.04, "volume_Å3_per_atom": 20.26, "magnetic_order": "antiferromagnetic", "kind_of_order_is_decided_in_this_method": true, "net_moment_μB_per_formula_unit": 0.0, "dimensions_of_bonding": 2, "is_polar": true, "nearest_neighbours_Å": {"Cr–Se": 2.46, "Mo–Se": 2.51}, "neighbours": {"Cr1, Cr2 and Cr3": "6 Se at 2.46 to 2.49 Å [CrSe₆ trigonal prism]", "Mo": "6 Se (2 at 2.51 and 4 at 2.52 Å), 4 Cr (2 at 3.27 and 2 at 3.33 Å) and 2 Mo at 3.32 Å [MoSe₆ trigonal prism]", "Se1 and Se2": "1 Cr at 2.49 Å and 2 Mo at 2.52 Å", "Se3, Se4, Se5 and Se6": "3 Cr at 2.46 to 2.47 Å", "Se7 and Se8": "2 Cr at 2.46 to 2.47 Å and 1 Mo at 2.51 Å"}, "shortest_distances_of_other_pairs_Å": {"Cr–Cr": 3.3}, "lowest_mixture_of_other_formulas": [{"formula": "Cr2Se3", "space_group": "R-3", "share_of_atoms": 0.625, "formation_energy_eV_per_atom": -0.834, "structure_is_from": "the Materials Project"}, {"formula": "MoSe2", "space_group": "R3m", "share_of_atoms": 0.25, "formation_energy_eV_per_atom": -0.754, "structure_is_from": "the Materials Project"}, {"formula": "Se", "share_of_atoms": 0.125}], "energy_above_that_mixture_meV_per_atom": 129}, "structure": {"cell": {"a": 5.705, "b": 3.318, "c": 12.985, "beta": 98.38}, "sites": [["Cr", "1a", 0, 0, 0], ["Cr", "1a", 0.5044, 0, 0.5003], ["Cr", "1b", 0.5001, 0.5, 0.0004], ["Mo", "1b", 0.9982, 0.5, 0.5002], ["Se", "1a", 0.1307, 0, 0.3745], ["Se", "1a", 0.2142, 0, 0.6262], ["Se", "1a", 0.6256, 0, 0.8785], ["Se", "1a", 0.7067, 0, 0.1226], ["Se", "1b", 0.1255, 0.5, 0.878], ["Se", "1b", 0.2059, 0.5, 0.122], ["Se", "1b", 0.6175, 0.5, 0.3761], ["Se", "1b", 0.7, 0.5, 0.6246]], "relaxed_in": "r²SCAN+rVV10", "before_relaxation": {"source": "a guess, made by putting other elements into another crystal's structure, and relaxing or resizing it with learned potentials", "space_group": "Pm", "cell": {"a": 5.676, "b": 3.288, "c": 14.647, "beta": 97.4}, "sites": [["Cr", "1a", 0, 0, 0], ["Cr", "1a", 0.4922, 0, 0.46], ["Cr", "1b", 0.4997, 0.5, 0.0003], ["Mo", "1b", 0.9934, 0.5, 0.4598], ["Se", "1a", 0.1314, 0, 0.348], ["Se", "1a", 0.2052, 0, 0.5716], ["Se", "1a", 0.6315, 0, 0.8951], ["Se", "1a", 0.701, 0, 0.1055], ["Se", "1b", 0.1314, 0.5, 0.8944], ["Se", "1b", 0.2008, 0.5, 0.1051], ["Se", "1b", 0.6134, 0.5, 0.3511], ["Se", "1b", 0.6859, 0.5, 0.5684]]}}, "notes_on_the_results": {"notes": ["DFT reaches this structure both by itself and after a learned potential has taken the relaxation's first steps. No distortion of lower symmetry was looked for, except any that an order of spins or orbitals brings, so the crystal may be unstable against one.", "The states at the Fermi level are averaged over about 0.1 eV. Its bands overlap so little that this average may be what gives it most of them, so they and the Sommerfeld coefficient are only rough.", "The crystal's relaxation moved far from the starting structure.", "Through their 6 Se, Cr1 and Cr3 each share edges with 6 Cr. Through its 6 Se, Cr2 shares edges with 2 Cr and 4 Mo. Through its 6 Se, Mo shares edges with 4 Cr and 2 Mo.", "The strongest bonds, judged by their lengths, form layers, and the shortest contact between those is Se–Se at 3.74 Å.", "Another structure of this formula, one built by analogy in space group P-6m2, lies 5 meV per atom below the crystal. That structure has a formation energy of −0.586 eV per atom and 20.4 Å³ per atom, and is listed with 12 atoms in its primitive cell. On its own mesh of k-points, that structure's gap is zero in r²SCAN+rVV10 (a full calculation may find another magnetic order, and a gap that differs by about 1 eV).", "Any gap is under 0.05 eV, as the valence and conduction bands touch or nearly do. They are at most 0.03 eV apart.", "Its bands, in r²SCAN+rVV10, touch or overlap only slightly, and that functional can close a real gap."]}, "run_times": {"relaxation_and_ground_state": ["The learned potential PET-OMat, first guess at the structure, which DFT may not use (12 atoms): 10 s on 4 vCPUs (AMD EPYC).", "r²SCAN+rVV10 single point (12 atoms, 32 k-points, spin-polarised): 58 s on 4 vCPUs (AMD EPYC).", "r²SCAN+rVV10 single point, 33 runs (light settings): from 11 s (12 atoms, 192 k-points) to 95 s (24 atoms, 96 k-points, spin-polarised) on 16 vCPUs (AMD EPYC), summing to 27 min.", "r²SCAN+rVV10 relaxation (12 atoms, 144 k-points, spin-polarised, 18 steps): 19 min on 16 vCPUs (AMD EPYC).", "r²SCAN+rVV10 relaxation, 8 runs (spin-polarised): from 18 s (12 atoms, 70 k-points, 2 steps) to 5.4 min (24 atoms, 96 k-points, 7 steps) on 16 vCPUs (AMD EPYC), summing to 19 min.", "r²SCAN+rVV10 single point (12 atoms, 40 k-points, spin-polarised): 2.5 min on 4 vCPUs (AMD EPYC).", "r²SCAN+rVV10 single point, 3 runs (12 atoms, spin-polarised, light settings): from 57 s (160 k-points) to 66 s (192 k-points) on 16 vCPUs (AMD EPYC), summing to 3.1 min.", "r²SCAN+rVV10 single point with band energies, 2 runs (24 atoms, 192 k-points, spin-polarised): 2.0 min (bands at 22 k-points) and 6.0 min (bands at 250 k-points) on 16 vCPUs (AMD EPYC).", "Together these used 21 vCPU-hours."]}}